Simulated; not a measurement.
{"material": "amorphous SiO₂/largely crystalline HfO₂ with an oxide layer of 75% Sc and 25% Ag", "family": "dipole layers between amorphous silica and largely crystalline hafnia", "design": {"dopant": "Sc", "codopant": "Ag", "share": 25}, "added_cations_1e14_per_cm2": {"Ag": 1.81, "Sc": 5.44}, "method": "Learned potentials made this structure. NEP89 quenched the two films, and PET-MAD relaxed them, and then, with every mass set to 25 u, melted the middle of the stack at 5000 K, held it at 3200 K for 4.5 ps, cooled it to 1400 K in 9 ps and then to 100 K, and relaxed it. r²SCAN at 500 eV (PAW, Γ point, dipole correction) then relaxed it for up to 12 steps, towards 0.12 eV/Å. Atoms tagged 0 stayed where the potentials put them, and those tagged 2 moved as one body. The undoped stacks' and crystalline oxides' values were calculated beforehand in the DFT code, with the same PAW files. A threshold shift is the vacuum step of a blank, which is the same stack with a layer of HfO₂, less this stack's.", "check_against_measurements": "This method missed its check: for six elements, differences between mean shifts were 0.32 V off, where 0.25 was allowed and predicting no change gives 0.44. That supports a large change's direction, and not its size. The other quantities are unchecked. No measured shift was compared for Ag. Measured with Sc alone, in other stacks: −0.05 V for a whole film of its oxide, with fixed charge taken out (Adachi et al., ECS Transactions 11(4), 157, 2007).", "limits": "There is no silicon channel, gate metal or fixed charge, and the layer was put at the interface by hand. The potentials have no explicit long-range electrostatics. PET-MAD's energies favour large dipoles more than r²SCAN's do, so it probably exaggerates differences between layers. The slab's free faces can set its gap. The melt's height is fixed by an assumed volume for each oxide, which the added thickness mostly repeats.", "note": "This is one small glass. Its step scatters from glass to glass by 0.6 to 1.2 V, depending on the layer, so only the mean of many is a prediction. A state's shares are as the DFT code divides it among the atoms, and another division would give other shares.", "zero_of_the_shifts": "The blank only adds HfO₂ to HfO₂, which should shift nothing, yet its vacuum step lies 0.26 ± 0.05 V from that of the stack with no layer, for an unknown cause. So the zero of these shifts is unsure by about that much, and those from the blank were mostly more negative than the measured ones.", "threshold_shift_of_all_cells_V": {"mean": -0.388, "standard_error": 0.074, "cells": 125, "mean_from_the_stack_with_no_layer": -0.122}, "r2SCAN": {"vacuum_step_hafnia_less_silica_eV": -2.318, "slab_gap_eV": 3.426, "highest_filled_state_shares": {"O": 0.89, "Si": 0.03, "Hf": 0.0, "Sc": 0.03, "Ag": 0.06}, "lowest_empty_state_shares": {"O": 0.42, "Si": 0.02, "Hf": 0.06, "Sc": 0.06, "Ag": 0.45}, "threshold_shift_V": 0.674, "largest_force_left_eV_per_angstrom": 0.088, "dopants": {"Ag": {"effective_coordination_number": 2.97, "oxygen_bond_angstrom": 2.346, "share_of_its_oxygens_on_Si": 0.33, "share_of_its_oxygens_on_Hf": 0.67}, "Sc": {"effective_coordination_number": 4.82, "oxygen_bond_angstrom": 2.057, "share_of_its_oxygens_on_Si": 0.46, "share_of_its_oxygens_on_Hf": 0.54}}, "Si_O_Si_bridges": 42, "oxygens_on_one_Si": 12, "O_O_bonds": 0}, "structure_from_the_learned_potentials": {"cell_angstrom": [10.5, 10.5, 29.0], "elements": "O O O O O O Si Si Si O O O Si O Si Si Si Si O O O O O Si O O O Si O O Si O O O Si O O O Si O O Si O O O O O Si Si O Si O O O O O Si O O Si O Si O Si Si Si O O Si O O O O Hf Hf O Hf Hf O O Hf O O O Hf O O O O O O O Hf O Hf O O O O O Hf Hf O O O Hf Hf Hf O Hf O Hf O O O Hf O Hf O O O O O Hf O O O O O Hf O O Hf O Hf O O O Hf O O Hf Hf O O O O O O O O Sc Sc O Sc Ag O Sc Ag Sc O Sc", "tags": "110011000000110100011000011101011011011011000001000010111000010101010111122221121222212121222121212221222112111121121212212111122212111111112212111111111111111111", "positions_angstrom": [[1.169, 5.682, 11.814], [10.466, 3.601, 10.746], [2.245, 6.961, 6.232], [9.739, 0.756, 5.445], [1.05, 1.211, 11.366], [6.743, 10.324, 10.664], [4.377, 3.445, 7.013], [8.325, 4.834, 6.794], [2.793, 5.748, 7.16], [3.972, 4.904, 6.381], [1.731, 2.239, 9.083], [9.006, 8.667, 5.773], [3.932, 9.304, 11.434], [2.45, 9.279, 11.957], [6.05, 4.673, 9.021], [7.658, 0.553, 11.813], [5.438, 9.182, 6.849], [8.047, 7.608, 6.57], [8.058, 1.578, 7.216], [3.655, 5.52, 10.848], [4.288, 7.992, 10.575], [2.16, 9.079, 7.982], [0.265, 2.458, 7.022], [9.608, 6.411, 8.804], [4.755, 3.789, 8.573], [6.566, 3.929, 10.354], [3.252, 2.938, 15.221], [0.148, 10.356, 11.442], [3.973, 8.956, 6.174], [6.747, 4.663, 12.868], [6.451, 1.424, 7.094], [7.501, 2.173, 11.886], [3.283, 5.208, 13.38], [10.213, 9.863, 7.652], [10.214, 5.065, 11.444], [9.332, 5.089, 12.802], [1.187, 9.284, 5.575], [5.724, 6.195, 9.436], [2.624, 4.952, 11.939], [9.506, 5.06, 7.906], [9.453, 6.018, 10.359], [8.047, 5.083, 13.798], [5.422, 9.258, 8.492], [1.712, 4.614, 7.632], [3.032, 2.526, 6.899], [6.487, 8.022, 6.443], [5.645, 2.652, 6.382], [4.21, 6.601, 9.819], [9.346, 2.083, 6.356], [3.34, 6.514, 8.473], [2.411, 8.58, 6.446], [6.914, 4.845, 7.64], [0.732, 6.632, 17.804], [8.411, 7.38, 8.179], [0.495, 9.442, 10.124], [9.116, 0.29, 11.23], [1.29, 2.61, 10.64], [0.404, 7.352, 8.576], [8.251, 6.157, 5.856], [1.647, 2.975, 7.654], [6.047, 0.08, 6.29], [3.834, 1.587, 15.783], [5.942, 1.275, 8.626], [6.414, 3.36, 11.879], [10.173, 9.781, 6.031], [5.595, 10.492, 9.552], [8.738, 3.546, 5.872], [4.241, 0.072, 10.453], [0.667, 8.96, 8.596], [5.075, 2.871, 12.632], [0.219, 9.837, 12.971], [4.831, 9.234, 12.808], [2.241, 6.756, 19.79], [2.175, 4.342, 22.022], [9.172, 4.336, 22.029], [0.424, 0.201, 21.731], [0.429, 6.926, 23.124], [5.571, 5.249, 18.007], [5.644, 6.734, 19.626], [7.427, 5.451, 21.744], [7.382, 7.844, 19.447], [7.427, 0.202, 21.738], [5.678, 5.782, 23.555], [0.408, 2.922, 21.54], [3.925, 1.673, 23.124], [1.768, 8.161, 15.068], [2.174, 0.533, 23.541], [9.173, 9.091, 16.069], [5.672, 2.97, 23.508], [3.396, 0.272, 14.918], [2.184, 8.226, 23.487], [3.943, 8.175, 21.535], [0.42, 1.674, 23.123], [7.571, 6.57, 14.331], [3.934, 6.928, 23.123], [9.152, 4.017, 19.85], [9.179, 8.223, 23.501], [0.639, 9.15, 17.826], [2.18, 5.786, 23.547], [2.167, 2.972, 23.49], [5.679, 9.587, 22.019], [0.461, 7.924, 19.493], [9.175, 0.528, 23.548], [3.928, 0.202, 21.729], [5.684, 8.224, 23.498], [7.475, 2.616, 19.39], [3.976, 7.912, 19.423], [5.678, 4.337, 22.031], [5.648, 4.448, 16.069], [3.948, 2.65, 19.435], [2.127, 4.027, 19.937], [5.805, 10.38, 17.91], [5.67, 0.527, 23.546], [2.14, 9.311, 19.897], [3.879, 6.524, 17.773], [7.423, 1.674, 23.131], [5.7, 9.299, 19.803], [9.174, 9.587, 22.022], [3.908, 9.374, 17.972], [9.182, 5.78, 23.552], [3.933, 2.923, 21.542], [2.236, 1.522, 19.674], [3.931, 5.45, 21.739], [0.214, 7.882, 16.218], [8.223, 3.926, 14.919], [5.605, 1.465, 19.27], [9.19, 6.74, 19.403], [9.166, 2.971, 23.506], [7.421, 2.92, 21.546], [2.177, 9.591, 22.015], [5.708, 4.013, 19.774], [0.425, 5.448, 21.738], [2.212, 5.294, 18.376], [7.574, 3.992, 17.841], [0.34, 2.645, 19.4], [9.285, 9.256, 19.835], [5.51, 1.526, 15.65], [3.804, 4.027, 18.016], [9.234, 5.343, 17.95], [3.591, 1.346, 17.411], [0.423, 8.173, 21.538], [7.431, 6.927, 23.13], [2.136, 0.092, 18.279], [7.433, 8.172, 21.54], [9.343, 6.396, 16.221], [0.451, 1.196, 17.873], [7.191, 6.592, 17.666], [7.49, 1.321, 17.571], [7.448, 9.227, 18.0], [7.276, 0.005, 13.287], [2.418, 3.396, 11.494], [9.201, 0.02, 18.09], [1.962, 9.67, 13.764], [5.934, 9.155, 15.905], [5.628, 10.333, 14.292], [6.055, 7.455, 13.046], [0.433, 4.121, 17.949], [4.544, 4.02, 14.208], [3.922, 7.984, 15.766], [7.038, 2.972, 16.116], [9.125, 1.483, 19.598], [7.62, 7.803, 16.001]]}, "structure_after_r2SCAN": {"cell_angstrom": [10.5, 10.5, 29.0], "elements": "O O O O O O Si Si Si O O O Si O Si Si Si Si O O O O O Si O O O Si O O Si O O O Si O O O Si O O Si O O O O O Si Si O Si O O O O O Si O O Si O Si O Si Si Si O O Si O O O O Hf Hf O Hf Hf O O Hf O O O Hf O O O O O O O Hf O Hf O O O O O Hf Hf O O O Hf Hf Hf O Hf O Hf O O O Hf O Hf O O O O O Hf O O O O O Hf O O Hf O Hf O O O Hf O O Hf Hf O O O O O O O O Sc Sc O Sc Ag O Sc Ag Sc O Sc", "tags": "110011000000110100011000011101011011011011000001000010111000010101010111122221121222212121222121212221222112111121121212212111122212111111112212111111111111111111", "positions_angstrom": [[1.19, 5.618, 11.919], [10.521, 3.604, 10.657], [2.245, 6.961, 6.232], [9.739, 0.756, 5.445], [1.034, 1.218, 11.397], [6.812, 10.182, 10.579], [4.377, 3.445, 7.013], [8.325, 4.834, 6.794], [2.793, 5.748, 7.16], [3.972, 4.904, 6.381], [1.731, 2.239, 9.083], [9.006, 8.667, 5.773], [3.964, 9.287, 11.36], [2.518, 9.429, 11.95], [6.05, 4.673, 9.021], [7.733, 0.411, 11.702], [5.438, 9.182, 6.849], [8.047, 7.608, 6.57], [8.058, 1.578, 7.216], [3.668, 5.558, 10.935], [4.098, 8.034, 10.397], [2.16, 9.079, 7.982], [0.265, 2.458, 7.022], [9.608, 6.411, 8.804], [4.755, 3.789, 8.573], [6.646, 3.908, 10.306], [3.363, 2.556, 15.107], [0.205, 10.316, 11.423], [3.973, 8.956, 6.174], [6.748, 4.276, 12.92], [6.451, 1.424, 7.094], [7.547, 2.021, 11.738], [3.383, 5.025, 13.434], [10.213, 9.863, 7.652], [10.262, 5.027, 11.397], [9.317, 4.918, 12.691], [1.187, 9.284, 5.575], [5.712, 6.175, 9.505], [2.657, 4.896, 11.992], [9.506, 5.06, 7.906], [9.509, 6.031, 10.366], [8.104, 4.768, 13.731], [5.422, 9.258, 8.492], [1.712, 4.614, 7.632], [3.032, 2.526, 6.899], [6.487, 8.022, 6.443], [5.645, 2.652, 6.382], [4.179, 6.579, 9.817], [9.346, 2.083, 6.356], [3.34, 6.514, 8.473], [2.411, 8.58, 6.446], [6.914, 4.845, 7.64], [1.079, 5.967, 17.339], [8.411, 7.38, 8.179], [0.606, 9.414, 10.128], [9.179, 0.183, 11.108], [1.315, 2.585, 10.63], [0.404, 7.352, 8.576], [8.251, 6.157, 5.856], [1.647, 2.975, 7.654], [6.047, 0.08, 6.29], [4.0, 1.194, 15.593], [5.942, 1.275, 8.626], [6.426, 3.158, 11.727], [10.173, 9.781, 6.031], [5.633, 10.476, 9.531], [8.738, 3.546, 5.872], [4.33, 0.109, 10.486], [0.667, 8.96, 8.596], [5.032, 2.648, 12.333], [0.197, 9.746, 12.935], [4.956, 8.938, 12.622], [2.535, 5.987, 19.404], [2.485, 3.537, 21.65], [9.482, 3.531, 21.656], [0.733, -0.604, 21.358], [0.738, 6.12, 22.752], [5.881, 4.576, 17.7], [5.935, 6.014, 19.278], [7.736, 4.646, 21.371], [7.714, 7.093, 19.092], [7.736, -0.603, 21.365], [5.987, 4.977, 23.182], [0.717, 2.117, 21.167], [4.234, 0.868, 22.751], [1.992, 7.777, 14.707], [2.483, -0.272, 23.168], [9.521, 8.608, 15.796], [5.982, 2.165, 23.136], [3.514, -0.133, 14.8], [2.493, 7.42, 23.114], [4.252, 7.37, 21.163], [0.729, 0.869, 22.75], [7.536, 6.233, 14.203], [4.243, 6.122, 22.751], [9.448, 3.245, 19.492], [9.489, 7.418, 23.128], [0.931, 8.484, 17.522], [2.489, 4.981, 23.174], [2.476, 2.167, 23.117], [5.988, 8.782, 21.647], [0.765, 7.165, 19.109], [9.485, -0.278, 23.176], [4.237, -0.603, 21.356], [5.993, 7.419, 23.126], [7.775, 1.898, 19.017], [4.257, 7.197, 19.033], [5.988, 3.532, 21.659], [5.908, 3.872, 15.754], [4.23, 1.936, 19.077], [2.397, 3.276, 19.529], [6.118, 9.686, 17.638], [5.979, -0.278, 23.174], [2.458, 8.533, 19.531], [4.178, 5.877, 17.378], [7.732, 0.868, 22.758], [6.012, 8.54, 19.448], [9.484, 8.782, 21.649], [4.203, 8.741, 17.638], [9.491, 4.975, 23.18], [4.242, 2.118, 21.17], [2.515, 0.764, 19.395], [4.24, 4.644, 21.366], [0.515, 7.316, 15.86], [8.488, 3.611, 14.805], [5.898, 0.751, 18.981], [9.52, 5.972, 18.947], [9.475, 2.166, 23.134], [7.73, 2.115, 21.173], [2.486, 8.786, 21.643], [6.028, 3.275, 19.441], [0.734, 4.643, 21.365], [2.498, 4.58, 17.963], [7.831, 3.322, 17.5], [0.622, 1.948, 19.013], [9.589, 8.469, 19.484], [5.641, 1.161, 15.302], [4.145, 3.386, 17.719], [9.493, 4.675, 17.407], [3.856, 0.812, 17.201], [0.732, 7.368, 21.166], [7.74, 6.122, 22.758], [2.445, -0.595, 17.97], [7.742, 7.367, 21.168], [9.592, 5.898, 15.806], [0.784, 0.526, 17.488], [7.496, 5.929, 17.312], [7.728, 0.645, 17.193], [7.778, 8.524, 17.687], [7.389, -0.113, 13.194], [2.442, 3.366, 11.494], [9.532, -0.687, 17.7], [1.932, 9.523, 13.731], [6.197, 8.721, 15.684], [5.764, 9.922, 14.125], [5.925, 7.009, 12.918], [0.687, 3.453, 17.553], [4.65, 3.646, 14.03], [4.167, 7.256, 15.284], [7.29, 2.38, 15.743], [9.423, 0.734, 19.199], [7.887, 7.388, 15.798]]}, "run_times": ["melt and quench of 2 cells with the learned potential PET-MAD, 64 runs (162 atoms): 1,986 to 4,595 s each on 4 vCPUs (AMD EPYC, Intel Xeon).", "r²SCAN relaxation, 125 runs (162 atoms): 136 to 668 s each on 16 vCPUs (AMD EPYC, Intel Xeon).", "HSE06 single point, 4 runs (162 atoms): 524 to 683 s each on 16 vCPUs (AMD EPYC)."]}